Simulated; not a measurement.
{"formula": "Cs2CuScBr6", "space_group": "Fm-3m", "property": "electric field gradients and quadrupole couplings", "method": {"name": "r²SCAN+rVV10", "program": "dft", "known_error": "In our tests on 74 crystals, 83 quadrupole couplings of various elements lay typically 10% from the measured ones, and within 25% four times in five, though small ones can be far off."}, "notes": ["The gradients are for atoms at rest. Vzz is the tensor's principal value of largest size. A coupling is the size of eQVzz/h, for the isotope's tabulated quadrupole moment Q (Stone, IAEA, INDC(NDS)-0833, 2021).", "The remaining notes are on the crystal's structure and ground state.", "r²SCAN binds monovalent Cu in halides too weakly against divalent Cu and the metal, by 0.3 to 0.5 eV for each Cu atom in our tests against measurement. So it makes the real CuCl, CuBr and CuI unstable, and halides with less Cu too stable.", "r²SCAN+rVV10 puts Cu's and Ag's filled d levels too high, so such a compound's gap is typically 1 to 2 eV too narrow, and can close."], "values": {"sites": {"Cs": {"Vzz_1e21_V_per_m2": 0.0}, "Cu": {"Vzz_1e21_V_per_m2": 0.0}, "Sc": {"Vzz_1e21_V_per_m2": 0.0}, "Br": {"Vzz_1e21_V_per_m2": 19.4, "asymmetry": 0.0, "Vzz_axis": "along ⟨100⟩ (along its bonds to Cu and Sc)", "isotope": "79Br", "quadrupole_coupling_size_MHz": 145, "highest_NQR_line_MHz": 72.3}}}, "structure": {"cell": {"a": 10.643}, "sites": [["Cs", "8c", 0.25, 0.25, 0.25], ["Cu", "4a", 0, 0, 0], ["Sc", "4b", 0.5, 0.5, 0.5], ["Br", "24e", 0.2504, 0, 0]], "relaxed_in": "r²SCAN+rVV10", "starting_structure": "a calculated one from the Open Quantum Materials Database"}, "ground_state": {"method": "r²SCAN+rVV10", "program": "dft", "energy_above_hull_meV_per_atom": 32, "magnetic_order": "none"}, "notes_on_the_results": {"notes": ["Among the atoms of Br, Vzz lies along 3 different directions.", "By Löwdin's projections, Br's p orbital along the axis of Vzz holds 1.74 electrons, and the two across it 1.84 each on average. These counts move charge from anions to cations, so they compare only between sites with like neighbours, and to about 0.03 electron. In our tests an imbalance of under 0.2 electron followed the gradient poorly."]}, "run_times": {"this_property": ["r²SCAN+rVV10 single point with electric field gradients (10 atoms, 5×5×5 k-mesh): 19 s on 4 vCPUs (Intel Xeon).", "r²SCAN+rVV10 single point (10 atoms, 5×5×5 k-mesh): 20 s on 4 vCPUs (Intel Xeon).", "Together these used 2.6 vCPU-minutes."]}}